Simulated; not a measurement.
{"formula": "TaNi2Ir", "space_group": "Amm2", "property": "Mössbauer parameters", "of": {"nucleus": "193Ir"}, "method": {"name": "r²SCAN", "program": "dft", "known_error": "These runs use's own PAW data, which differ from the ground state's."}, "notes": ["Spin–orbit coupling is left out, which can move the gradients at and beside Ta and Ir. In our tests it moved some heavy elements' by next to nothing, and Bi's in Bi₂Se₃ by over half."], "caution": "The crystal's structure or ground state is in some doubt; see the notes after the results.", "values": {"sites": {"Ir": {"isomer_shift_mm_per_s": 1.3, "quadrupole_splitting_mm_per_s": 2.68, "Vzz_1e21_V_per_m2": 17.3, "asymmetry": 0.09, "Vzz_axis": "at 42° to its shortest bond (to Ni)"}}}, "structure": {"cell": {"a": 4.261, "b": 5.409, "c": 9.1}, "sites": [["Ta", "2a", 0, 0, 0], ["Ta", "2b", 0.5, 0, 0.3279], ["Ni", "2a", 0, 0, 0.5018], ["Ni", "2b", 0.5, 0, 0.829], ["Ni", "4d", 0, 0.2388, 0.7527], ["Ir", "4e", 0.5, 0.2401, 0.5851]], "relaxed_in": "r²SCAN", "starting_structure": "a calculated one, made by putting other elements into a structure from the Materials Project or the Crystallography Open Database and relaxing it with the learned potential PET-OMat"}, "ground_state": {"method": "r²SCAN", "program": "dft", "energy_above_hull_meV_per_atom": 16, "magnetic_order": "none"}, "notes_on_the_results": {"notes": ["The parameters are for atoms at rest. Velocities are for the γ ray of 73 keV. The splitting has the sign of eQVzz, for the ground level's tabulated quadrupole moment Q of +751 mb (Stone, IAEA, INDC(NDS)-0833, 2021).", "By Löwdin's projections in the DFT code, Ir's d orbitals hold 7.99 electrons, and dxy + dx²−y² − (dxz + dyz)/2 − dz² is +0.01, with z along the axis of Vzz. These counts move charge from anions to cations, so they compare only between sites with like neighbours, and to about 0.03 electron. A positive imbalance makes Vzz more positive, but uneven p orbitals, which aren't counted, often outweigh it.", "The isomer shift is against Ir metal, from the density at the nucleus by a straight line that is fitted to the measured shifts of 7 sites. So few sites make the known error itself unsure, and five of them are complex ions, which we calculated in salts of our own choice.", "The remaining notes are on the crystal's structure and ground state.", "The crystal lies 16 meV per atom above another structure of this formula, one from OQMD in space group Cmcm."]}, "run_times": {"this_property": ["r²SCAN single point with electric field gradients (8 atoms, 4,096 k-points): 6.4 min on 4 vCPUs (Intel Xeon).", "r²SCAN single point with electric field gradients on a coarser k-mesh as a check (8 atoms, 1,872 k-points): 1.8 min on 4 vCPUs (Intel Xeon).", "r²SCAN single point (8 atoms, 864 k-points): 77 s on 4 vCPUs (AMD EPYC).", "Together these used 38 vCPU-minutes."]}}